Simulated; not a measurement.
{"formula": "MgZnMn4S8", "space_group": "I-4m2", "property": "orbital make-up of the electronic states", "method": {"name": "r²SCAN, with Löwdin's projections of the states", "program": "our DFT code", "known_error": "In our tests on 61 crystals, our DFT code and VASP agreed within 0.05 eV on a centre and 1 point on a share nine times in ten, but another choice of orbitals often changes a share by 10 to 60% of itself, and typically moves a centre by 0.1 eV, or by 0.3 for an early metal's d and 0.7 for a metal's p."}, "notes": ["Our DFT code projects the states on free atoms' orbitals, made orthogonal by Löwdin's method, and our own script averages over energy, so counts and shares are approximate.", "A shell's centre is the mean energy of the middle 80% of its filled states, over all its element's atoms, and its marks are the means around their 10% and 90% points. Its count includes its share of the bonds, so a formally empty shell has one too.", "In our tests against measurement (in arXiv:1505.05245 and arXiv:2007.11150), r²SCAN put the d states of Zn and Cd 1.6 to 3.2 eV too high.", "Energies are from the Fermi level, and states are counted down to −12 eV, or −17 for Zn 3d and S 3p. A shell may have gaps between its marks, so its centre is a mean and needn't be a level. Weight in a distant band can pull a mark far out, and the centre too.", "Densities of states are of both spins, and are converged to about 5%, except beside narrow peaks and in dips. Those at the Fermi level are averaged over about 0.1 eV, so beside a steep edge they take in its tail.", "The rest of the states lies in shells that aren't named, such as most elements' outer s, or in no orbital, as between the atoms. Most metals' empty p shells aren't projected on, so their neighbours' counts and shares take in part of that weight.", "The remaining notes are on the crystal's structure and ground state.", "Without a U, r²SCAN can turn an insulating sulfide or selenide with moments into a metal, as r²SCAN did GaV₄S₈ in our tests, though most such metals had no gap in HSE06 either.", "r²SCAN can give a metal moments that are too large, or that the real one lacks, and can choose the wrong order."], "caution": "The crystal's structure or ground state is in some doubt; see the notes after the results.", "structure": {"cell": {"a": 7.39, "c": 9.632}, "sites": [["Mg", "2a", 0, 0, 0], ["Zn", "2c", 0, 0.5, 0.25], ["Mn", "8i", 0.2504, 0, 0.3752], ["S", "8i", 0.2302, 0, 0.6204], ["S", "8i", 0.2759, 0, 0.1325]], "relaxed_in": "r²SCAN", "starting_structure": "a calculated one from the Materials Project"}, "values": {"filled_shells": {"Zn 3d": {"electrons_per_atom": 10.0, "centre_eV": -7.19, "lower_mark_eV": -7.4, "upper_mark_eV": -6.5}, "Mn 3d": {"electrons_per_atom": 5.2, "centre_eV": -3.51, "lower_mark_eV": -5.0, "upper_mark_eV": -1.6}, "S 3p": {"electrons_per_atom": 4.9, "centre_eV": -3.45, "lower_mark_eV": -5.6, "upper_mark_eV": -1.4}}, "states_at_the_fermi_level_per_eV_per_atom": 0.28, "mean_states_per_eV_per_atom_in_ranges_from_the_fermi_level": {"−1.5 to 0 eV": 0.3, "−0.3 to 0 eV": 0.32, "0 to 0.3 eV": 0.27, "0 to 1.5 eV": 0.24}, "shares_at_the_fermi_level_percent": {"S 3p": 57, "Mn 3d": 37, "the rest": 5}, "states_at_the_fermi_level_per_eV_per_atom_of_its_element": {"Zn 3d": 0.008, "Mn 3d": 0.36, "S 3p": 0.28}}, "ground_state": {"method": "r²SCAN", "program": "our DFT code", "energy_above_hull_meV_per_atom": 54, "magnetic_order": "antiferromagnetic", "kind_of_order_is_decided_in_this_method": false}, "notes_on_the_results": {"notes": ["Within 1.5 eV of the Fermi level the density of states, per eV and atom and averaged over about 0.1 eV, is highest (0.52) at +0.45 eV. It stays above half of that from +0.18 to +0.72 eV. Within 1.5 eV of the Fermi level it is lowest (0.030) at +1.05 eV.", "The remaining notes are on the crystal's structure and ground state.", "The crystal's relaxation began in space group F-43m with 14 atoms in the primitive cell, and didn't keep that symmetry.", "Another structure of this formula, one from the Materials Project in space group I-4m2 too but with its atoms arranged differently, lies 11 meV per atom below the crystal.", "The magnetic order is undecided, since the lowest states are too close to rank with confidence.", "Against the structure on which the magnetic orders were first compared, the lowest one's relaxation strains the crystal by up to 5.8% and shifts atoms by up to 0.05 Å."]}, "run_times": {"this_property": ["Our DFT code, r²SCAN single point with density of states (14 atoms, 7×7×7 k-mesh, 13×13×13 k-mesh for the density of states, spin-polarised): 2.9 min on 16 vCPUs (AMD EPYC)."]}}